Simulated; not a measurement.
{"material": "amorphous SiO₂/largely crystalline HfO₂ with an oxide layer of 75% Zr and 25% B", "family": "dipole layers between amorphous silica and largely crystalline hafnia", "design": {"dopant": "B", "codopant": "Zr", "share": 75}, "added_cations_1e14_per_cm2": {"B": 1.81, "Zr": 5.44}, "method": "Learned potentials made this structure. NEP89 quenched the two films, and PET-MAD relaxed them, and then, with every mass set to 25 u, melted the middle of the stack at 5000 K, held it at 3200 K for 4.5 ps, cooled it to 1400 K in 9 ps and then to 100 K, and relaxed it. r²SCAN at 500 eV (PAW, Γ point, dipole correction) then relaxed it for up to 12 steps, towards 0.12 eV/Å. Atoms tagged 0 stayed where the potentials put them, and those tagged 2 moved as one body. The undoped stacks' and crystalline oxides' values were calculated beforehand in the DFT code, with the same PAW files. A threshold shift is the vacuum step of a blank, which is the same stack with a layer of HfO₂, less this stack's.", "check_against_measurements": "This method missed its check: for six elements, differences between mean shifts were 0.32 V off, where 0.25 was allowed and predicting no change gives 0.44. That supports a large change's direction, and not its size. The other quantities are unchecked. No measured shift was compared for B. No measured shift was compared for Zr.", "limits": "There is no silicon channel, gate metal or fixed charge, and the layer was put at the interface by hand. The potentials have no explicit long-range electrostatics. PET-MAD's energies favour large dipoles more than r²SCAN's do, so it probably exaggerates differences between layers. The slab's free faces can set its gap. The melt's height is fixed by an assumed volume for each oxide, which the added thickness mostly repeats.", "note": "This is one small glass. Its step scatters from glass to glass by 0.6 to 1.2 V, depending on the layer, so only the mean of many is a prediction. A state's shares are as the DFT code divides it among the atoms, and another division would give other shares.", "zero_of_the_shifts": "The blank only adds HfO₂ to HfO₂, which should shift nothing, yet its vacuum step lies 0.26 ± 0.05 V from that of the stack with no layer, for an unknown cause. So the zero of these shifts is unsure by about that much, and those from the blank were mostly more negative than the measured ones. This layer's mean shift is negative from the blank and positive from the stack with no layer, so the calculation doesn't show which way it moves a threshold.", "threshold_shift_of_all_cells_V": {"mean": -0.106, "standard_error": 0.074, "cells": 128, "mean_from_the_stack_with_no_layer": 0.158}, "r2SCAN": {"vacuum_step_hafnia_less_silica_eV": -1.62, "slab_gap_eV": 4.031, "highest_filled_state_shares": {"O": 0.96, "Si": 0.0, "Hf": 0.04, "Zr": 0.0, "B": 0.0}, "lowest_empty_state_shares": {"O": 0.31, "Si": 0.0, "Hf": 0.08, "Zr": 0.6, "B": 0.0}, "threshold_shift_V": 0.206, "largest_force_left_eV_per_angstrom": 0.537, "dopants": {"B": {"effective_coordination_number": 3.45, "oxygen_bond_angstrom": 1.409, "share_of_its_oxygens_on_Si": 0.43, "share_of_its_oxygens_on_Hf": 0.57}, "Zr": {"effective_coordination_number": 4.86, "oxygen_bond_angstrom": 2.069, "share_of_its_oxygens_on_Si": 0.33, "share_of_its_oxygens_on_Hf": 0.38}}, "Si_O_Si_bridges": 43, "oxygens_on_one_Si": 10, "O_O_bonds": 0}, "structure_from_the_learned_potentials": {"cell_angstrom": [10.5, 10.5, 29.0], "elements": "O O O O O Si Si O Si Si Si O Si Si O O O Si O Si Si O O Si Si Si O O O O O Si O O O O O O O O Si O O O Si O O O O O O O O Si O O O Si Si O Si Si Si O Si O Si O O O O O Hf O O O Hf O Hf O O O O O O O Hf O O O Hf Hf O O O O Hf O O O O O O Hf Hf O Hf O Hf O O Hf O O Hf Hf O O Hf O Hf O Hf O Hf O Hf O O Hf O Hf O O Hf O O O O O O O Hf Hf O Zr O B O Zr Zr O Zr Zr B O Zr O O O O O O O O O O", "tags": "10101100000011110010110100110001001100111010000101011100101101001011011021122222121211221221222121211111111222211122211221121112221212122121121111111111111111111111111", "positions_angstrom": [[8.386, 7.318, 11.166], [6.463, 9.793, 5.237], [7.398, 5.129, 12.455], [7.145, 3.904, 5.618], [2.235, 1.875, 13.494], [9.411, 0.885, 9.032], [5.062, 9.721, 6.075], [4.737, 3.018, 6.161], [2.286, 0.317, 6.154], [1.471, 7.931, 7.423], [6.609, 5.971, 8.51], [3.157, 4.156, 7.891], [3.16, 4.758, 11.918], [7.961, 5.718, 11.062], [1.3, 8.207, 9.023], [1.629, 4.506, 12.457], [5.326, 6.929, 8.135], [5.747, 4.28, 6.352], [3.958, 3.332, 12.132], [3.699, 2.698, 7.35], [9.239, 9.841, 13.22], [3.812, 1.009, 11.163], [3.79, 0.089, 5.518], [5.087, 0.381, 14.854], [8.681, 3.822, 6.185], [6.807, 9.943, 8.504], [10.334, 10.284, 9.812], [6.393, 8.388, 12.469], [4.597, 8.189, 5.965], [6.177, 4.528, 7.903], [0.676, 4.201, 8.529], [3.338, 1.396, 9.663], [8.748, 3.639, 7.805], [8.982, 10.395, 5.298], [4.198, 5.704, 12.746], [6.675, 5.804, 10.083], [1.889, 9.407, 6.866], [8.011, 6.479, 7.789], [9.698, 2.307, 9.769], [7.774, 0.679, 9.022], [2.186, 4.107, 9.191], [4.516, 2.015, 8.569], [8.498, 2.313, 16.234], [9.978, 0.842, 7.514], [9.97, 1.032, 5.898], [5.452, 10.163, 7.614], [8.366, 7.775, 5.475], [2.259, 2.606, 9.829], [2.732, 6.909, 7.171], [1.699, 9.267, 11.414], [0.962, 0.732, 5.29], [4.776, 1.077, 13.451], [2.496, 0.058, 9.257], [1.32, 9.592, 9.869], [9.45, 2.54, 5.538], [2.49, 1.681, 7.028], [8.332, 9.924, 11.86], [7.912, 9.303, 5.816], [7.46, 8.664, 11.251], [6.671, 9.046, 9.878], [9.066, 6.73, 6.529], [3.649, 1.812, 12.565], [4.341, 6.862, 6.826], [4.889, 5.607, 5.921], [6.676, 8.504, 14.053], [9.337, 5.275, 5.848], [9.68, 3.8, 9.128], [8.103, 9.323, 14.385], [0.046, 7.358, 6.86], [2.833, 5.093, 10.328], [9.123, 4.826, 10.296], [7.828, 9.237, 7.449], [9.633, 9.404, 22.223], [4.137, 5.982, 20.123], [9.439, 5.935, 19.99], [0.246, 0.654, 21.944], [6.964, 7.654, 23.314], [5.813, 2.404, 23.754], [4.374, 2.402, 22.234], [3.005, 9.396, 23.696], [6.873, 9.375, 19.918], [0.561, 5.904, 23.759], [1.787, 4.243, 17.702], [5.814, 5.907, 23.754], [4.328, 4.313, 18.292], [1.413, 7.613, 18.006], [6.965, 4.155, 23.319], [3.004, 5.899, 23.707], [4.184, 9.437, 20.094], [0.246, 4.152, 21.947], [9.63, 2.404, 22.226], [1.463, 0.389, 15.218], [2.968, 0.652, 21.748], [5.493, 4.152, 21.938], [3.004, 2.394, 23.712], [4.377, 0.369, 18.009], [9.632, 5.904, 22.222], [6.886, 5.875, 19.893], [0.561, 2.401, 23.763], [3.636, 0.303, 15.669], [9.774, 0.782, 18.107], [1.671, 5.83, 19.768], [4.138, 2.355, 16.738], [5.42, 5.996, 18.45], [0.222, 5.897, 18.277], [6.794, 7.544, 17.85], [8.04, 7.589, 19.651], [5.495, 7.65, 21.928], [4.376, 5.9, 22.233], [2.971, 7.64, 21.748], [8.252, 2.408, 23.691], [8.128, 4.038, 19.556], [9.757, 4.001, 18.316], [1.678, 9.572, 19.582], [1.713, 7.649, 23.333], [1.711, 4.149, 23.339], [8.221, 4.154, 21.734], [7.471, 4.557, 15.192], [2.766, 7.654, 19.614], [8.221, 0.658, 21.734], [6.962, 0.655, 23.317], [9.222, 2.356, 20.197], [2.996, 0.715, 19.618], [8.252, 9.405, 23.684], [2.86, 4.094, 19.642], [4.055, 2.38, 20.16], [8.166, 0.714, 19.516], [2.968, 4.142, 21.755], [0.562, 9.402, 23.761], [4.378, 9.4, 22.225], [7.128, 2.375, 18.765], [1.713, 0.65, 23.335], [2.139, 4.592, 15.024], [0.249, 7.655, 21.939], [0.526, 2.526, 17.825], [5.813, 9.404, 23.747], [8.253, 5.908, 23.686], [7.411, 10.276, 17.624], [8.223, 7.652, 21.732], [9.424, 9.389, 19.98], [1.604, 2.343, 19.514], [5.491, 0.654, 21.932], [0.162, 9.235, 18.293], [5.595, 9.284, 18.436], [6.863, 7.033, 14.684], [7.956, 6.138, 16.35], [1.908, 9.611, 13.763], [3.615, 1.065, 16.974], [0.063, 9.839, 16.254], [6.656, 3.056, 16.405], [3.655, 4.276, 16.318], [6.374, 1.087, 15.545], [1.025, 3.506, 14.033], [5.907, 5.237, 13.864], [1.207, 9.197, 12.684], [4.264, 7.717, 18.23], [8.614, 0.399, 16.14], [0.705, 2.257, 15.721], [5.18, 3.645, 14.852], [2.175, 0.937, 17.375], [10.395, 8.772, 12.883], [5.0, 5.747, 16.309], [5.488, 9.303, 14.771], [9.832, 5.811, 16.337], [9.842, 0.614, 14.02], [7.18, 4.762, 17.7], [9.364, 7.622, 18.078]]}, "structure_after_r2SCAN": {"cell_angstrom": [10.5, 10.5, 29.0], "elements": "O O O O O Si Si O Si Si Si O Si Si O O O Si O Si Si O O Si Si Si O O O O O Si O O O O O O O O Si O O O Si O O O O O O O O Si O O O Si Si O Si Si Si O Si O Si O O O O O Hf O O O Hf O Hf O O O O O O O Hf O O O Hf Hf O O O O Hf O O O O O O Hf Hf O Hf O Hf O O Hf O O Hf Hf O O Hf O Hf O Hf O Hf O Hf O O Hf O Hf O O Hf O O O O O O O Hf Hf O Zr O B O Zr Zr O Zr Zr B O Zr O O O O O O O O O O", "tags": "10101100000011110010110100110001001100111010000101011100101101001011011021122222121211221221222121211111111222211122211221121112221212122121121111111111111111111111111", "positions_angstrom": [[8.562, 7.364, 10.947], [6.463, 9.793, 5.237], [7.552, 5.272, 12.375], [7.145, 3.904, 5.618], [2.597, 1.991, 13.559], [9.43, 0.878, 9.036], [5.062, 9.721, 6.075], [4.737, 3.018, 6.161], [2.286, 0.317, 6.154], [1.471, 7.931, 7.423], [6.609, 5.971, 8.51], [3.157, 4.156, 7.891], [3.192, 4.781, 11.927], [8.072, 5.788, 10.952], [1.305, 8.203, 9.009], [1.72, 4.594, 12.627], [5.326, 6.929, 8.135], [5.747, 4.28, 6.352], [4.057, 3.387, 11.974], [3.699, 2.698, 7.35], [9.403, 9.916, 13.045], [3.834, 1.016, 11.116], [3.79, 0.089, 5.518], [5.508, 0.389, 14.548], [8.681, 3.822, 6.185], [6.807, 9.943, 8.504], [10.391, 10.295, 9.8], [6.629, 8.249, 12.418], [4.597, 8.189, 5.965], [6.177, 4.528, 7.903], [0.676, 4.201, 8.529], [3.341, 1.401, 9.639], [8.748, 3.639, 7.805], [8.982, 10.395, 5.298], [4.302, 5.739, 12.678], [6.714, 5.843, 10.076], [1.889, 9.407, 6.866], [8.011, 6.479, 7.789], [9.706, 2.304, 9.764], [7.792, 0.666, 9.028], [2.181, 4.107, 9.191], [4.516, 2.015, 8.569], [8.819, 2.351, 16.167], [9.978, 0.842, 7.514], [9.97, 1.032, 5.898], [5.452, 10.163, 7.614], [8.366, 7.775, 5.475], [2.25, 2.598, 9.797], [2.732, 6.909, 7.171], [1.894, 9.277, 11.3], [0.962, 0.732, 5.29], [5.112, 1.101, 13.182], [2.524, 0.076, 9.168], [1.379, 9.605, 9.81], [9.45, 2.54, 5.538], [2.49, 1.681, 7.028], [8.429, 9.93, 11.74], [7.912, 9.303, 5.816], [7.586, 8.654, 11.148], [6.681, 9.03, 9.856], [9.066, 6.73, 6.529], [3.845, 1.876, 12.49], [4.341, 6.862, 6.826], [4.889, 5.607, 5.921], [7.025, 8.446, 13.97], [9.337, 5.275, 5.848], [9.699, 3.782, 9.101], [8.428, 9.252, 14.254], [0.046, 7.358, 6.86], [2.768, 5.093, 10.352], [9.171, 4.85, 10.211], [7.828, 9.237, 7.449], [10.218, 9.341, 21.855], [4.693, 5.933, 19.768], [10.024, 5.914, 19.672], [0.831, 0.591, 21.575], [7.55, 7.59, 22.946], [6.398, 2.34, 23.385], [4.959, 2.339, 21.866], [3.59, 9.332, 23.328], [7.425, 9.333, 19.6], [1.146, 5.841, 23.391], [2.242, 4.119, 17.541], [6.399, 5.844, 23.385], [4.844, 4.283, 17.962], [1.954, 7.502, 17.63], [7.551, 4.091, 22.951], [3.589, 5.835, 23.339], [4.713, 9.366, 19.751], [0.832, 4.089, 21.578], [10.216, 2.341, 21.858], [2.001, 0.61, 15.022], [3.553, 0.589, 21.38], [6.079, 4.089, 21.569], [3.59, 2.331, 23.344], [4.881, 0.27, 17.691], [10.217, 5.841, 21.854], [7.438, 5.791, 19.556], [1.147, 2.338, 23.395], [4.086, 0.357, 15.417], [10.236, 0.668, 17.803], [2.213, 5.816, 19.479], [4.826, 2.304, 16.517], [5.947, 5.956, 18.108], [0.856, 5.783, 18.004], [7.321, 7.505, 17.573], [8.629, 7.5, 19.266], [6.08, 7.587, 21.56], [4.962, 5.837, 21.865], [3.556, 7.577, 21.379], [8.838, 2.344, 23.323], [8.598, 3.989, 19.22], [10.178, 4.059, 17.919], [2.215, 9.522, 19.091], [2.299, 7.586, 22.964], [2.297, 4.086, 22.971], [8.806, 4.091, 21.366], [7.786, 4.463, 14.853], [3.315, 7.644, 19.245], [8.806, 0.595, 21.366], [7.547, 0.591, 22.948], [9.947, 2.313, 19.726], [3.533, 0.663, 19.276], [8.838, 9.341, 23.316], [3.417, 4.015, 19.335], [4.639, 2.322, 19.778], [8.645, 0.635, 19.175], [3.554, 4.078, 21.387], [1.148, 9.338, 23.392], [4.963, 9.337, 21.857], [7.581, 2.3, 18.736], [2.299, 0.587, 22.966], [2.568, 4.949, 15.059], [0.834, 7.591, 21.57], [0.871, 2.43, 17.859], [6.399, 9.341, 23.378], [8.838, 5.844, 23.318], [7.852, 10.279, 17.297], [8.809, 7.588, 21.363], [9.988, 9.196, 19.541], [2.148, 2.282, 19.388], [6.077, 0.591, 21.564], [0.67, 9.093, 17.829], [6.156, 9.231, 18.1], [7.256, 6.994, 14.612], [8.517, 5.929, 15.95], [2.186, 9.762, 13.595], [4.168, 1.07, 16.721], [0.563, 9.885, 15.934], [6.963, 2.998, 16.055], [4.095, 4.201, 16.054], [6.845, 1.095, 15.132], [1.054, 4.078, 14.427], [6.037, 5.347, 13.707], [1.438, 9.312, 12.573], [4.788, 7.665, 17.867], [9.116, 0.486, 15.805], [0.988, 2.336, 15.646], [5.435, 3.622, 14.509], [2.729, 1.104, 17.148], [10.622, 8.917, 12.782], [5.426, 5.681, 15.956], [5.834, 9.287, 14.636], [10.41, 5.411, 15.586], [9.839, 0.746, 13.826], [7.632, 4.683, 17.357], [9.894, 7.341, 17.546]]}, "run_times": ["melt and quench of 2 cells with the learned potential PET-MAD, 64 runs (167 atoms): 2,121 to 6,222 s each on 4 vCPUs (AMD EPYC, Intel Xeon).", "r²SCAN relaxation, 128 runs (167 atoms): 126 to 1,137 s each on 16 vCPUs (AMD EPYC, Intel Xeon).", "HSE06 single point, 4 runs (167 atoms): 639 to 1,405 s each on 16 vCPUs (AMD EPYC, Intel Xeon)."]}